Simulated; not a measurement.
{"formula": "CaAu2In", "space_group": "Fm-3m", "property": "optical response and colour of a metal", "method": {"name": "r²SCAN", "program": "dft", "known_error": "In our tests on 21 metals, its reflectance near 633 nm missed the measured one by 4 percentage points in the median, but by 19 to 28 in copper, TiN and AuAl₂, and in an earlier test by 38 in VN."}, "notes": ["The spectrum is that of independent particles, without local fields or spin–orbit coupling. The free electrons' damping isn't calculated, but taken as 0.1 eV. The transitions between bands are smeared by 0.1 eV, and their lifetimes, which would smooth peaks and dips, are left out.", "A reflectance is a flat surface's at normal incidence, and the colour is that of its mirror reflection in daylight. They and ε are means over polarisations. The film is free-standing and has that mean ε, and the sunlight is AM1.5G. The sphere is far smaller than the wavelength, and a value for a range is a mean over photon energy.", "r²SCAN puts the filled d bands of Au too high, so any transitions from them begin too low, in a true metal by some tenths of an eV.", "The lowest plasmon is taken as the first energy at which ε₁ rises through zero with an ε₂ under 2, or under 5 if that zero is sharp. The strongest peak of energy loss can lie far higher."], "structure": {"cell": {"a": 6.984}, "sites": [["Ca", "4a", 0, 0, 0], ["Au", "8c", 0.25, 0.25, 0.25], ["In", "4b", 0.5, 0.5, 0.5]], "relaxed_in": "r²SCAN", "starting_structure": "a calculated one from the Alexandria database"}, "values": {"unscreened_plasma_energy_of_free_electrons_eV": 6.86, "lowest_plasmon_eV": 3.67, "interband_onset_eV": null, "width_of_clear_window_above_plasmon_eV": 0.0, "reflectance_percent": {"450 nm": 79, "550 nm": 85, "633 nm": 88, "650 nm": 88}, "permittivity_at_633_nm": {"ε1": -21, "ε2": 6.9}, "interband_ε2": {"0.5 eV": 42, "0.75 eV": 67, "1 eV": 71, "1.25 eV": 38, "1.5 eV": 17, "2 eV": 5.9, "3 eV": 2.5, "5 eV": 6.3}, "plasmonic_quality_−ε1/ε2_at_633_nm": 3.0, "colour_CIELAB": {"L*": 94, "a*": 0, "b*": 5, "C*": 5}, "sunlight_absorbed_by_an_opaque_piece_percent": 17, "daylight_through_a_10_nm_film_percent": 40, "absorption_of_a_small_sphere_in_water_um2_per_um3": {"400 to 700 nm": 26, "700 to 1350 nm": 1.5}, "mean_interband_ε2_from_800_to_2500_nm": 50}, "ground_state": {"method": "r²SCAN", "program": "dft", "energy_above_hull_meV_per_atom": 38, "magnetic_order": "none"}, "notes_on_the_results": {"notes": ["With the transitions between bands, the lowest plasmon lies at 3.67 eV, where the mean ε₁ rises through zero and ε₂, with the free electrons' part, is 2.4. With such a loss a zero counts only if its width is under a fifth of its energy, and this one's width is 0.60 eV.", "Up to 8 eV, the mean ε₂ of the transitions between bands has local peaks of 81 at 0.9 eV and 7.9 at 4.6 eV. It is already over 1 at 0.3 eV, the lowest energy that is looked at, so no onset is given. It is over 1 at the plasmon, so no clear window, in which it would stay under 1, opens there.", "Between 0.5 and 5 eV, a small sphere of it in water absorbs with its most prominent peak at 3.27 eV, where its cross-section for each volume is 162 μm² per μm³ and ε is −3.3 + 2.1i. The sphere's plasmon needs ε₁ near −3.5 and a small ε₂.", "The remaining notes are on the crystal's structure and ground state.", "Another structure of this formula, one from OQMD in space group P6_3/mmc, lies 36 meV per atom below the crystal."]}, "run_times": {"this_property": ["r²SCAN single point with independent-particle optics (4 atoms, 9×9×9 k-mesh, 62 bands, k·p interpolation between the k-points): 24 s on 4 vCPUs (AMD EPYC)."]}}